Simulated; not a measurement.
{"formula": "K2Li2USe4", "space_group": "C2/m", "property": "lattice thermal conductivity", "of": {"temperature_K": 600}, "method": {"name": "the phonons' Boltzmann equation with three-phonon, four-phonon and isotope scattering but none by spins, and wave-like tunnelling between branches, on forces from r²SCAN+rVV10", "program": "The DFT code, phono3py 4.13 and FourPhonon 1.3, with our own scripts for the force constants", "known_error": "In our tests near 300 K, some in PBEsol, crystals that were too anharmonic for this method or had imaginary modes came out at 0.3 to 4 times the measured value."}, "notes": ["The crystal is taken as perfectly ordered, and any mixing of its elements on one kind of site, as in a solid solution, would usually lower the conductivity, and greatly if their masses differ widely.", "The forces are those of the ferromagnetic state that was calculated, at 0 K. Heat that the spins carry is left out, and so is their scattering of phonons. That scattering would lower the lattice's part, above all where the spins are disordered. In our test at 300 K, MnF₂, MnO and MnTe, and NiO and Fe₂O₃ with a U, came out at 0.7 to 1.4 times their measured conductivities, but Cr₂O₃ at 3.4 times.", "An element's sites are numbered in the order in which the structure lists them.", "Wavevectors q are in the reciprocal axes of the conventional cell.", "The vibrations are calculated without spin–orbit coupling, which can shift them with such heavy atoms.", "The remaining notes are on the crystal's structure and ground state.", "A partly filled 5f shell has several states in r²SCAN, and a calculation can end in one that is up to 0.1 eV per atom above the lowest, with another gap and another ranking of the magnetic orders.", "The ground state's moments on uranium are the spins alone, without the orbital moments that spin–orbit coupling brings. The real moments on uranium, and their order, may be quite different, or they may vanish.", "r²SCAN puts the filled 5f levels of uranium too high and the empty ones too low, so the real gap may be much wider than r²SCAN's.", "With spin–orbit coupling a gap in r²SCAN+rVV10 is usually too narrow, so it needn't be nearer the real one than the gap without.", "r²SCAN+rVV10 can choose the wrong magnetic order, or give one to a crystal that really has none."], "caution": "Some of these results are doubtful; see the notes after them.", "values": {"conductivity_W_per_m_K": null}, "structure": {"cell": {"a": 15.255, "b": 4.236, "c": 7.697, "beta": 110.51}, "sites": [["K", "4i", 0.1367, 0, 0.5624], ["Li", "4i", 0.3173, 0, 0.0106], ["U", "2a", 0, 0, 0], ["Se", "4i", 0.1969, 0, 0.1774], ["Se", "4i", 0.4838, 0, 0.2384]], "relaxed_in": "r²SCAN+rVV10", "starting_structure": "a calculated one from the Alexandria database"}, "ground_state": {"method": "r²SCAN+rVV10", "program": "dft", "energy_above_hull_meV_per_atom": 0, "magnetic_order": "ferromagnetic", "kind_of_order_is_decided_in_this_method": false}, "notes_on_the_results": {"notes": ["The conductivity isn't settled, since in displacements as large as thermal motion's at 600 K the cubic forces are 32.6% of the harmonic ones, and we trust force constants of the lattice at rest only up to 30%. Its phonons' widths are on average 4.1% of their frequencies. The fitted force constants give no imaginary phonon.", "The solution itself came to 1.01 W/(m K), as a mean over directions. That and the figures below may be far off, and count as no values. In our tests, crystals that were too anharmonic mostly came out at 0.4 to 0.9 times their measured conductivities, but CuI at 4 times. The force constants were fitted to the forces in 158 randomly displaced supercells, with Born charges found by perturbation theory with PBEsol+U, on the crystal as relaxed in that, with a U of 4 eV on uranium.", "By direction, the solution came to 0.95 W/(m K) along a, 1.57 along b and 0.57 along c, and its principal values are 0.51, 0.95 and 1.57. The lowest lies 1° from the normal to a and b.", "The heat capacity is 1.57 MJ/(m³ K). In displacements as large as classical thermal motion's, the cubic forces are 33% of the harmonic ones. The strongest bonds set that figure, which says little of a loosely held atom. Over all the modes, most of which carry little heat, the phonons' widths are on average 4.1% of their frequencies, and would be 2.5% without four-phonon scattering. Four-phonon collisions make 18% of the scattering of those that carry the heat.", "Half of the heat is carried by phonons below 46 cm⁻¹, and nine tenths below 114, in a spectrum that reaches 414 and whose widest gap runs from 200 to 308. Half is carried by free paths of over 7.4 nm, in modes that hold 2.0% of the heat capacity. Half is carried by phonons that are faster than 1.8 km/s, and half by those that live longer than 4.1 ps. These medians follow whichever modes still carry the heat, so more scattering can raise them. Those figures are of the mean over directions. In the worst one, half of the heat is carried by modes that hold 0.55% of the heat capacity, and the carriers' velocities have a median component that way of 1.1 km/s, and their lifetimes a median of 5.0 ps. In the best, those are 1.9%, 1.4 km/s and 3.9 ps.", "By frequency, in steps of 20 cm⁻¹ from zero, the shares of the heat are 15, 26, 25, 16, 5, 4, 2 and 3%, with 4% above 160. By branch, counted from the lowest at each wavevector, the first 6 carry 16, 31, 29, 5, 2 and 1%, and the other 21 together 16%.", "These are the 8 modes with the largest shares of the heat on this mesh of 1,350 wavevectors, each with its number of equivalent wavevectors, its frequency, speed and lifetime, and their joint share: branch 3 at q = (0, 1/15, 0), ×2, 21 cm⁻¹, 4.0 km/s, 24 ps, 2.4%; branch 2 at q = (1/5, 1/15, 0), ×4, 17 cm⁻¹, 2.3 km/s, 38 ps, 2.0%; branch 3 at q = (1/5, 0, 0), ×2, 18 cm⁻¹, 3.8 km/s, 26 ps, 1.9%; branch 2 at q = (1/5, 0, −1/9), ×2, 12 cm⁻¹, 2.1 km/s, 64 ps, 1.6%; branch 3 at q = (0, 0, 1/9), ×2, 17 cm⁻¹, 3.2 km/s, 22 ps, 1.2%; branch 3 at q = (1/5, 1/15, 0), ×4, 27 cm⁻¹, 3.7 km/s, 7.3 ps, 1.0%; branch 3 at q = (1/5, 1/15, −1/9), ×4, 27 cm⁻¹, 3.5 km/s, 7.7 ps, 0.9%; branch 2 at q = (0, 1/15, 1/9), ×4, 17 cm⁻¹, 2.2 km/s, 18 ps, 0.9%. The modes nearest Γ also stand for the longer waves that the mesh misses, so their shares, and those of the lowest frequencies, depend on the mesh. The four-phonon rates are sampled at random, so the lifetime and share of a mode that is scattered mostly that way can be far off.", "It would be 27% higher without four-phonon scattering, 1% higher with one isotope of each element, and 2% lower by relaxation times, which treat every collision as resisting the flow. Tunnelling between modes gives 13% of it, or 0.13 W/(m K), which is left out of the shares of the heat above. Our own correction for the longest sound waves, which phono3py's mesh samples poorly, gives 7% of the conductivity. In grains of 100 nm, whose walls scatter every phonon, it is 0.89 W/(m K), or 88% as much. That includes 0.13 W/(m K) of tunnelling, which was calculated again with the walls' scattering added to the modes' widths. Of the heat in those grains, tunnelling aside, half is carried below 50 cm⁻¹ and nine tenths below 123, and the lowest three branches carry 72%. With tunnelling, the conductivity within such a grain is 0.82 W/(m K) along a, 1.40 along b and 0.49 along c. Tunnelling isn't calculated again for the mean values without four-phonon scattering and with one isotope of each element, but is held at 0.13 W/(m K).", "By the fitted force constants, the lowest optical mode at Γ is 78 cm⁻¹, moving the atoms mostly along c, with 73% of its kinetic energy on Se (55% on Se1 and 18% on Se2) and 18% on U; and the lowest mode of the waves that double the cell, at q = (0, 0, 1/2), is 23 cm⁻¹, moving the atoms mostly along b, with 49% of its kinetic energy on Se (25% on Se2 and 24% on Se1) and 45% on U. Under 40 cm⁻¹ the fit can be off by tens of cm⁻¹, and can hide a weak instability. A mode can be low because its atoms are heavy, so these shares needn't show which atom is held most loosely.", "At 600 K its phonons are strongly damped. Heat then also shifts their frequencies, which is left out, and can change the value by a third or more.", "Its harmonic spectrum, by frozen waves, isn't settled, since shifts of the atoms by about 0.003 Å changed the energy or the moments by more than harmonic forces allow. So its stability isn't known, and the same may have spoilt the numbers here.", "The remaining notes are on the crystal's structure and ground state.", "The magnetic order is undecided, since the states that were compared may fill their orbitals differently.", "The gap depends on the magnetic order: on the k-points of the final runs in r²SCAN+rVV10, an order with opposed spins at +3.9 meV per U has a gap about 0.4 eV wider than the given order's."]}, "run_times": {"this_property": ["Drawing of randomly displaced supercells: 1 s on 4 vCPUs (AMD EPYC).", "r²SCAN+rVV10 single point, 162 runs (spin-polarised): from 22 s (27 atoms, 2×2×2 k-mesh) to 9.3 min (45 atoms, 18 k-points) on 16 vCPUs, summing to 7.0 h.", "PBEsol+U single point, 4 runs (9 atoms, spin-polarised): from 17 s (30 k-points, light settings) to 62 s (48 k-points) on 4 vCPUs (Intel Xeon), summing to 2.1 min.", "PBEsol+U search for the lowest filling of the orbitals, 2 runs (9 atoms, 12 k-points, spin-polarised, light settings): 7 s to 1.7 min each on 4 vCPUs (Intel Xeon).", "PBEsol+U relaxation (9 atoms, 48 k-points, spin-polarised, 6 steps): 3.8 min on 4 vCPUs (Intel Xeon).", "PBEsol+U relaxation, 2 runs (9 atoms, spin-polarised): 69 s (48 k-points, 4 steps) and 2.0 min (192 k-points, 2 steps) on 16 vCPUs (Intel Xeon).", "PBEsol+U single point with band energies, 3 runs (9 atoms, 192 k-points, spin-polarised): from 20 s (bands at 170 k-points) to 33 s (bands at 30 k-points) on 16 vCPUs, summing to 83 s.", "PBEsol+U DFPT permittivity and Born charges with their ground state (9 atoms, 60 k-points, 160-point k-mesh for the field's response in a reduced basis, 768-point k-mesh for the sum of the electric susceptibility, spin-polarised): 2.9 min on 16 vCPUs (AMD EPYC).", "phono3py and FourPhonon, phonon Boltzmann transport with three-phonon scattering and randomly sampled four-phonon processes, after a fit of force constants to given forces (9 atoms, 1,350 three-phonon q-points): 6.1 min on 16 vCPUs (AMD EPYC).", "Together these used 116 vCPU-hours."]}}